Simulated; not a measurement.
{"material": "amorphous Lu₀.₆Ta₀.₄O₁.₉ on monolayer WSe₂", "family": "amorphous insulators on monolayer channels", "design": {"channel": "WSe2", "host": "Lu", "guest": "Ta", "share": 0.4, "nitrogen": 0}, "what": "one periodic stack of amorphous Lu₀.₆Ta₀.₄O₁.₉ and monolayer WSe₂, with two interfaces", "formula": "Lu24Ta16W12H8O80Se24", "method": "A stack is periodic, with one perfect trigonal prismatic sheet of 12 formula units between the two faces of a film of the insulator. The film was melted and quenched alone by the learned potential PET-MAD, with every mass set to 25 u, and four hydrogens on each face, which extra anions balance (two H₂O in an oxide). Restraints kept it within 21 Å, the anions apart, and each hydrogen on an anion near its face. That potential, with D3's dispersion, laid the sheet on the film and set the stack's height. Then r²SCAN+rVV10 relaxed its atoms for up to about eight steps at Γ, and r²SCAN at one other k-point lined up the sheet and the film's middle by the potentials at their atoms. The insulator's edges are medians over 6 cells of the glass alone, which PET-MAD quenched and r²SCAN relaxed. They are from PBE0 with 1/ε∞ of exact exchange, in one snapshot of PET-MAD's zero-point and 300 K vibrations. The sheet is cut from the 2H crystal, as r²SCAN+rVV10 relaxes that. Its edges are the free sheet's in HSE06, each moved as spin–orbit coupling moves r²SCAN's. The code is our DFT code, but for the crystal, the spin–orbit shifts and the glass's ε∞, which are VASP's.", "check_against_measurements": {"summary": "This method failed its check, against 20 barriers for holes by photoemission on MoS₂ and WS₂ of one or more layers. A change of insulator was 1.31 eV off (root mean square), where 0.5 was allowed and predicting no change gives 1.28. The values were 1.0 eV off, and the worst, one each of TiO₂ and ZnO, 2.5 eV. Three changes of channel on silica were 0.95 eV off, against 0.57. Six conduction edges by internal photoemission were from 0.4 eV too low to 1.4 eV too high. These figures are from before hydrogen was tethered to the anions in the melt. The channel's gap, which the barrier for electrons subtracts, is unchecked, as are the density, the permittivity and the bonds.", "properties": {}}, "caveats": ["The barriers rest on the dipoles of the film's faces, which the potential and the assumed amount of hydrogen set, and the standard errors leave that out. The potential feels no long-range field, and nothing keeps a film unpolarised. So a stack's barriers are for the film's middle, between faces whose own can differ by 2 eV. An insulator that is grown on a sheet may meet it quite differently, and its screening of the sheet's gap isn't included.", "A stack has a gap if r²SCAN gives it over 0.3 eV at its one k-point. The others are averaged in, and the mean is unsound if they are the majority.", "By our own rule, a cell is partly crystallised if its cations' strongest Bragg peak is over half a perfect crystal's. Glassy ones have 0.15 to 0.4 of it, and some lie between.", "The hybrid's gaps of these glasses can miss those of real films by about 2 eV either way. Silica's is 9.9 eV against a measured 8.9 (Afanas'ev and Stesmans, 2000).", "The quick quench leaves defects in some films, such as molecules of water, or silicon with under four anions."], "this_stack": {"electron_barrier_ev": 1.315, "hole_barrier_ev": 2.866, "r2scan_gap_at_one_k_point_ev": 2.282}, "mean_of_all_stacks": {"electron_barrier_ev": 1.62, "hole_barrier_ev": 2.561, "percent_with_a_gap": 100.0}, "partly_crystallised": false, "strongest_bragg_peak_of_the_cations": 0.26, "closest_pair_across_without_hydrogen": {"atoms": "Se–O", "angstrom": 3.12}, "hydrogens_on_no_anion": 0, "oxygens_with_two_or_more_hydrogens": 1, "quench_ps": 15.0, "structure_from_learned_potential": {"lattice_angstrom": [[11.424, 0.0, 0.0], [-5.712, 9.894, 0.0], [0.0, 0.0, 25.093]], "sites_fractional": [["W", 0.16, 0.6896, 0.068], ["Se", 0.8272, 0.3541, 0.0026], ["Se", 0.8268, 0.3544, 0.1343], ["W", 0.3272, 0.0214, 0.067], ["Se", 0.9936, 0.6875, 0.0012], ["Se", 0.9934, 0.6889, 0.1339], ["W", 0.1607, 0.1867, 0.0682], ["Se", 0.8267, 0.854, 0.0014], ["Se", 0.8273, 0.8537, 0.1341], ["W", 0.3283, 0.5211, 0.0683], ["Se", 0.9945, 0.1878, 0.0021], ["Se", 0.9938, 0.187, 0.1345], ["W", 0.4944, 0.8543, 0.0675], ["Se", 0.16, 0.5217, 0.0031], ["Se", 0.1607, 0.5222, 0.1337], ["W", 0.4948, 0.3537, 0.0684], ["Se", 0.1604, 0.0213, 0.0009], ["Se", 0.1609, 0.02, 0.134], ["W", 0.6602, 0.6873, 0.0678], ["Se", 0.3286, 0.3535, 0.0029], ["Se", 0.3275, 0.354, 0.1346], ["W", 0.8272, 0.0205, 0.068], ["Se", 0.4934, 0.6867, 0.0014], ["Se", 0.4939, 0.6881, 0.1342], ["W", 0.66, 0.1865, 0.0679], ["Se", 0.3273, 0.8541, 0.0011], ["Se", 0.3279, 0.8561, 0.133], ["W", 0.8273, 0.522, 0.068], ["Se", 0.4951, 0.188, 0.0012], ["Se", 0.4936, 0.1863, 0.1342], ["W", 0.9939, 0.8545, 0.0674], ["Se", 0.6605, 0.5203, 0.0017], ["Se", 0.6609, 0.5213, 0.1345], ["W", 0.9935, 0.3535, 0.0685], ["Se", 0.6614, 0.0209, 0.0015], ["Se", 0.6602, 0.0202, 0.1342], ["O", 0.8448, 0.5363, 0.4008], ["Lu", 0.4874, 0.1096, 0.8142], ["O", 0.4978, 0.5953, 0.716], ["O", 0.702, 0.893, 0.7412], ["O", 0.6533, 0.2821, 0.3643], ["O", 0.7856, 0.7886, 0.637], ["O", 0.5422, 0.3573, 0.6477], ["O", 0.2333, 0.3887, 0.7937], ["O", 0.3424, 0.7758, 0.2488], ["O", 0.6429, 0.7615, 0.5524], ["Ta", 0.4826, 0.9887, 0.4701], ["O", 0.661, 0.0156, 0.4445], ["Lu", 0.5796, 0.43, 0.7278], ["O", 0.9487, 0.3478, 0.3563], ["Lu", 0.2963, 0.9643, 0.6294], ["O", 0.0202, 0.818, 0.4051], ["O", 0.5161, 0.6416, 0.4373], ["O", 0.173, 0.3115, 0.6282], ["O", 0.069, 0.4864, 0.5942], ["Lu", 0.9559, 0.2692, 0.6302], ["O", 0.4925, 0.1531, 0.4335], ["O", 0.2114, 0.0644, 0.6745], ["O", 0.024, 0.5392, 0.7803], ["Ta", 0.2135, 0.8588, 0.3913], ["Ta", 0.2288, 0.4421, 0.5696], ["O", 0.9332, 0.1489, 0.4439], ["O", 0.0641, 0.4103, 0.6955], ["Ta", 0.1381, 0.9567, 0.7404], ["Lu", 0.143, 0.3773, 0.3444], ["O", 0.2741, 0.3353, 0.5173], ["Lu", 0.0303, 0.0218, 0.4002], ["O", 0.4596, 0.8193, 0.4966], ["O", 0.9067, 0.3044, 0.881], ["O", 0.5926, 0.8345, 0.6467], ["O", 0.9628, 0.5574, 0.5063], ["O", 0.298, 0.9461, 0.4907], ["O", 0.7338, 0.6151, 0.4764], ["O", 0.1158, 0.8237, 0.7933], ["O", 0.576, 0.1065, 0.5258], ["O", 0.2723, 0.6681, 0.7345], ["O", 0.7835, 0.5634, 0.5959], ["O", 0.9294, 0.5333, 0.6716], ["Lu", 0.4475, 0.7276, 0.5809], ["O", 0.1797, 0.8064, 0.3223], ["Ta", 0.4954, 0.5016, 0.3836], ["O", 0.3566, 0.5262, 0.3593], ["O", 0.0277, 0.5997, 0.2478], ["Ta", 0.916, 0.5175, 0.5768], ["O", 0.051, 0.7158, 0.594], ["Ta", 0.4421, 0.1889, 0.3571], ["O", 0.9523, 0.8876, 0.7244], ["O", 0.7313, 0.3845, 0.7538], ["Lu", 0.2763, 0.4772, 0.7119], ["O", 0.8382, 0.9914, 0.5303], ["O", 0.8088, 0.3229, 0.5756], ["O", 0.4921, 0.0693, 0.6574], ["O", 0.9176, 0.2685, 0.7805], ["Lu", 0.0898, 0.4291, 0.8338], ["Lu", 0.6393, 0.036, 0.6897], ["O", 0.8152, 0.3017, 0.453], ["O", 0.2075, 0.4041, 0.9031], ["O", 0.4494, 0.3484, 0.3308], ["Lu", 0.8013, 0.1672, 0.3849], ["O", 0.3562, 0.1369, 0.5782], ["O", 0.8224, 0.859, 0.4186], ["Lu", 0.1587, 0.6412, 0.6589], ["Lu", 0.1843, 0.7365, 0.5256], ["O", 0.2987, 0.577, 0.6341], ["Ta", 0.8232, 0.6886, 0.4128], ["O", 0.646, 0.1025, 0.7725], ["Lu", 0.918, 0.7183, 0.6652], ["O", 0.8247, 0.0283, 0.8317], ["Ta", 0.8952, 0.4053, 0.7317], ["O", 0.2484, 0.2118, 0.8705], ["O", 0.1873, 0.4776, 0.2649], ["O", 0.1457, 0.8202, 0.6904], ["O", 0.1343, 0.0983, 0.4764], ["O", 0.4438, 0.0937, 0.3033], ["O", 0.7143, 0.0645, 0.5982], ["O", 0.1678, 0.5846, 0.3559], ["O", 0.5737, 0.3489, 0.5272], ["O", 0.3103, 0.8012, 0.5975], ["Lu", 0.9126, 0.0501, 0.7493], ["O", 0.2154, 0.6362, 0.8539], ["Lu", 0.6728, 0.3698, 0.4515], ["O", 0.7993, 0.2416, 0.6839], ["Ta", 0.2243, 0.7371, 0.7952], ["Lu", 0.6165, 0.5472, 0.5527], ["Ta", 0.2952, 0.2564, 0.7928], ["O", 0.6282, 0.1354, 0.8751], ["O", 0.6785, 0.617, 0.3613], ["O", 0.3917, 0.88, 0.3996], ["Lu", 0.3271, 0.6457, 0.4273], ["O", 0.8947, 0.0575, 0.6564], ["Lu", 0.9966, 0.4894, 0.4209], ["O", 0.2558, 0.0473, 0.3846], ["Lu", 0.5893, 0.2331, 0.5969], ["Lu", 0.6679, 0.8362, 0.4725], ["O", 0.7421, 0.6363, 0.7186], ["Ta", 0.1177, 0.2605, 0.468], ["Lu", 0.3509, 0.1833, 0.4955], ["O", 0.266, 0.5941, 0.523], ["O", 0.108, 0.1064, 0.774], ["O", 0.4255, 0.5105, 0.5796], ["O", 0.9207, 0.086, 0.339], ["Ta", 0.6621, 0.7441, 0.7001], ["Ta", 0.7729, 0.9357, 0.5992], ["O", 0.4813, 0.3229, 0.8054], ["O", 0.474, 0.3695, 0.4333], ["O", 0.3092, 0.0883, 0.7751], ["Lu", 0.3252, 0.2563, 0.638], ["O", 0.1567, 0.4363, 0.4379], ["O", 0.0343, 0.2884, 0.5363], ["O", 0.3813, 0.8975, 0.8077], ["Ta", 0.7706, 0.1527, 0.8324], ["O", 0.1698, 0.2411, 0.3942], ["O", 0.163, 0.7035, 0.4401], ["O", 0.3455, 0.3265, 0.7191], ["Lu", 0.8042, 0.1664, 0.5145], ["Ta", 0.1765, 0.6486, 0.2835], ["H", 0.3787, 0.8718, 0.2531], ["H", 0.7064, 0.3487, 0.3376], ["H", 0.893, 0.0466, 0.3042], ["H", 0.1519, 0.4415, 0.2301], ["H", 0.8746, 0.3166, 0.9152], ["H", 0.1637, 0.1319, 0.8785], ["H", 0.2325, 0.3336, 0.8948], ["H", 0.2901, 0.4889, 0.9075]]}, "structure_after_r2scan": {"lattice_angstrom": [[11.424, 0.0, 0.0], [-5.712, 9.894, 0.0], [0.0, 0.0, 25.093]], "sites_fractional": [["W", 0.2021, 0.7561, 0.0759], ["Se", 0.8684, 0.4212, 0.0098], ["Se", 0.8683, 0.4212, 0.1426], ["W", 0.3695, 0.0893, 0.0756], ["Se", 0.0354, 0.7552, 0.0093], ["Se", 0.036, 0.7555, 0.143], ["W", 0.2023, 0.255, 0.0763], ["Se", 0.8684, 0.9217, 0.0099], ["Se", 0.8687, 0.9209, 0.143], ["W", 0.3697, 0.5885, 0.076], ["Se", 0.0343, 0.2533, 0.0102], ["Se", 0.0361, 0.2556, 0.1431], ["W", 0.5353, 0.9212, 0.076], ["Se", 0.2019, 0.5885, 0.0097], ["Se", 0.2025, 0.5889, 0.1415], ["W", 0.5365, 0.4214, 0.0765], ["Se", 0.2015, 0.0882, 0.0095], ["Se", 0.2026, 0.0881, 0.1425], ["W", 0.7016, 0.7547, 0.0764], ["Se", 0.3705, 0.4212, 0.0101], ["Se", 0.3693, 0.4217, 0.1429], ["W", 0.8683, 0.0879, 0.0768], ["Se", 0.5357, 0.7548, 0.0093], ["Se", 0.535, 0.7548, 0.1429], ["W", 0.7015, 0.2543, 0.0761], ["Se", 0.3692, 0.9221, 0.0091], ["Se", 0.3691, 0.9233, 0.142], ["W", 0.8697, 0.589, 0.0764], ["Se", 0.5362, 0.2556, 0.0092], ["Se", 0.5355, 0.2544, 0.143], ["W", 0.0353, 0.921, 0.0761], ["Se", 0.7026, 0.5884, 0.0099], ["Se", 0.703, 0.5886, 0.143], ["W", 0.035, 0.421, 0.0761], ["Se", 0.7026, 0.0879, 0.0096], ["Se", 0.701, 0.0877, 0.143], ["O", 0.8152, 0.5085, 0.4068], ["Lu", 0.4836, 0.0976, 0.8062], ["O", 0.4839, 0.5705, 0.7108], ["O", 0.6858, 0.863, 0.7421], ["O", 0.6414, 0.2468, 0.3601], ["O", 0.7804, 0.776, 0.6353], ["O", 0.5281, 0.3337, 0.6455], ["O", 0.2209, 0.3746, 0.7915], ["O", 0.3219, 0.7587, 0.2468], ["O", 0.6311, 0.7462, 0.5516], ["Ta", 0.4734, 0.9646, 0.4669], ["O", 0.6507, 0.992, 0.4412], ["Lu", 0.5647, 0.4109, 0.725], ["O", 0.9326, 0.3279, 0.3533], ["Lu", 0.288, 0.9442, 0.6282], ["O", 0.0077, 0.7974, 0.405], ["O", 0.5004, 0.6184, 0.435], ["O", 0.1599, 0.2918, 0.6264], ["O", 0.0563, 0.467, 0.5917], ["Lu", 0.9429, 0.2511, 0.6283], ["O", 0.4767, 0.1275, 0.4294], ["O", 0.2009, 0.0441, 0.6724], ["O", 0.011, 0.5246, 0.7763], ["Ta", 0.203, 0.8389, 0.3918], ["Ta", 0.216, 0.4226, 0.5672], ["O", 0.923, 0.1242, 0.4407], ["O", 0.0486, 0.3902, 0.693], ["Ta", 0.1286, 0.9399, 0.7396], ["Lu", 0.1247, 0.3491, 0.3408], ["O", 0.26, 0.3107, 0.5161], ["Lu", 0.0235, 0.0043, 0.3966], ["O", 0.451, 0.8, 0.4961], ["O", 0.8975, 0.2936, 0.8789], ["O", 0.5816, 0.8154, 0.6447], ["O", 0.9515, 0.5394, 0.5043], ["O", 0.2851, 0.923, 0.4858], ["O", 0.733, 0.6393, 0.4778], ["O", 0.1039, 0.8085, 0.7928], ["O", 0.5683, 0.0938, 0.52], ["O", 0.2594, 0.6438, 0.7307], ["O", 0.7711, 0.5463, 0.5937], ["O", 0.9166, 0.5151, 0.6693], ["Lu", 0.4346, 0.7071, 0.5786], ["O", 0.1681, 0.7834, 0.3235], ["Ta", 0.482, 0.4767, 0.3811], ["O", 0.3408, 0.4988, 0.3569], ["O", 0.006, 0.5808, 0.251], ["Ta", 0.9031, 0.4989, 0.5746], ["O", 0.0399, 0.6975, 0.5926], ["Ta", 0.4299, 0.1626, 0.3526], ["O", 0.9424, 0.8688, 0.7231], ["O", 0.7145, 0.3615, 0.7526], ["Lu", 0.2601, 0.4526, 0.7085], ["O", 0.8338, 0.9699, 0.5285], ["O", 0.7981, 0.3045, 0.5712], ["O", 0.4845, 0.0472, 0.6549], ["O", 0.9066, 0.2546, 0.7784], ["Lu", 0.0804, 0.4185, 0.8313], ["Lu", 0.6366, 0.0195, 0.6866], ["O", 0.8076, 0.2774, 0.4496], ["O", 0.1937, 0.4028, 0.9039], ["O", 0.44, 0.3244, 0.3287], ["Lu", 0.7933, 0.1432, 0.3813], ["O", 0.3463, 0.1149, 0.5755], ["O", 0.8082, 0.8448, 0.407], ["Lu", 0.1462, 0.6204, 0.6566], ["Lu", 0.1702, 0.7149, 0.5234], ["O", 0.2855, 0.5551, 0.6308], ["Ta", 0.8111, 0.6742, 0.4109], ["O", 0.6445, 0.0841, 0.7686], ["Lu", 0.9091, 0.7016, 0.6636], ["O", 0.8151, 0.0121, 0.8314], ["Ta", 0.8801, 0.387, 0.7292], ["O", 0.2393, 0.2094, 0.8701], ["O", 0.1696, 0.4538, 0.2621], ["O", 0.1389, 0.8006, 0.6909], ["O", 0.1222, 0.0748, 0.4738], ["O", 0.4232, 0.0645, 0.2984], ["O", 0.7032, 0.0453, 0.5929], ["O", 0.154, 0.5592, 0.3535], ["O", 0.5653, 0.3335, 0.5251], ["O", 0.2978, 0.7804, 0.5948], ["Lu", 0.8964, 0.0236, 0.7493], ["O", 0.2089, 0.6277, 0.8488], ["Lu", 0.6542, 0.3294, 0.4497], ["O", 0.7818, 0.2301, 0.6781], ["Ta", 0.2134, 0.722, 0.7892], ["Lu", 0.6072, 0.5305, 0.5493], ["Ta", 0.2813, 0.2404, 0.7925], ["O", 0.6143, 0.1181, 0.8697], ["O", 0.664, 0.5947, 0.3597], ["O", 0.3815, 0.8576, 0.3976], ["Lu", 0.3106, 0.6183, 0.4238], ["O", 0.8664, 0.0389, 0.6598], ["Lu", 0.98, 0.4699, 0.4174], ["O", 0.243, 0.0271, 0.3815], ["Lu", 0.5812, 0.2137, 0.5948], ["Lu", 0.6604, 0.8096, 0.4689], ["O", 0.7304, 0.6153, 0.7147], ["Ta", 0.1064, 0.2392, 0.4659], ["Lu", 0.3363, 0.1583, 0.4928], ["O", 0.2517, 0.5726, 0.52], ["O", 0.0962, 0.09, 0.772], ["O", 0.4141, 0.492, 0.5753], ["O", 0.9383, 0.0904, 0.3329], ["Ta", 0.648, 0.7222, 0.6972], ["Ta", 0.7595, 0.9141, 0.5961], ["O", 0.4688, 0.3078, 0.802], ["O", 0.4669, 0.3509, 0.4324], ["O", 0.296, 0.0729, 0.7752], ["Lu", 0.3127, 0.2357, 0.635], ["O", 0.1373, 0.412, 0.4358], ["O", 0.0216, 0.2672, 0.5342], ["O", 0.3723, 0.8845, 0.7961], ["Ta", 0.763, 0.1378, 0.831], ["O", 0.1662, 0.225, 0.3936], ["O", 0.1498, 0.6799, 0.4375], ["O", 0.3299, 0.3038, 0.7169], ["Lu", 0.796, 0.1446, 0.5116], ["Ta", 0.1593, 0.6251, 0.2819], ["H", 0.361, 0.8543, 0.2542], ["H", 0.6952, 0.3136, 0.3334], ["H", 0.9059, 0.0449, 0.2993], ["H", 0.1293, 0.411, 0.2286], ["H", 0.8718, 0.3098, 0.9135], ["H", 0.1669, 0.1284, 0.8857], ["H", 0.224, 0.3359, 0.8975], ["H", 0.2737, 0.4893, 0.9102]]}, "definitions": "The barrier for holes is the channel's valence edge less the insulator's, and that for electrons is the insulator's conduction edge less the channel's. By our own rule, the glass's valence edge passes over one filled level for every 20 anions, which in oxides usually puts it 0.2 to 0.7 eV under the highest, and with nitrogen can put it further. Its conduction edge passes over up to as many empty levels that are spread over fewer than ten atoms.", "run_times": ["r²SCAN and HSE06 on the channel in our DFT code, 2 runs (3 to 12 atoms): 24 to 45 s each on 16 vCPUs (AMD EPYC, Intel Xeon).", "melt, quench and vibrations of the glass with PET-MAD, 6 runs (99 atoms): 1,550 to 3,095 s each on 4 vCPUs (AMD EPYC).", "r²SCAN relaxation of the glass in our DFT code, 6 runs (99 atoms): 196 to 558 s each on 16 vCPUs (AMD EPYC, Intel Xeon).", "levels of the glass in our DFT code, once with HSE06 and twice with dielectric-dependent PBE0, 6 runs (99 atoms): 344 to 641 s each on 16 vCPUs (AMD EPYC).", "melt and quench of the film with PET-MAD, 16 runs (128 atoms): 2,063 to 2,522 s each on 4 vCPUs (AMD EPYC).", "relaxation of the sheet on the film with PET-MAD and D3, 16 runs (164 atoms): 469 to 928 s each on 4 vCPUs (AMD EPYC).", "r²SCAN+rVV10 relaxation of the stack in our DFT code, 16 runs (164 atoms): 103 to 261 s each on 16 vCPUs (AMD EPYC)."]}